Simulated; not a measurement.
{"step": "NH3* → NH2* + H*", "face": "NiAl(110)", "about": "Part of a network of reactions for the thermal atomic layer deposition of NiAl on itself. The slab was cut from the crystal at rev-vdW-DF2's lattice (a = 2.881 Å), and is 6.2 Å thick, with its lowest 50% of atoms held and Al and Ni outermost. In rev-vdW-DF2 it had the lowest surface energy of 8 endings of 5 low-index faces that aren't polar, each in its smallest cell, at chemical potentials midway between those of the film's equilibria with its two neighbouring solids. In rev-vdW-DF2's tests of this slab with Cl, CO and an adatom, a finer k-mesh than the energies' moved an energy of adsorption by up to 0.02 eV (1.2%), a wider cell (where the site was the same) by 0.01 eV (1.1%), and more held layers by 0.04 eV (2.9%), where the percentages are of those energies' mean size.", "method": "Plane-wave PAW DFT in our DFT code. rev-vdW-DF2 made the structures and vibrations, from starts that learned potentials proposed, and r²SCAN+rVV10, optB88-vdW and RPBE are single points on those structures. optB88-vdW is close kin to rev-vdW-DF2, so their agreement shows little, and RPBE has no dispersion, so it binds large fragments too weakly. A star marks what is adsorbed. Each fragment is alone in its cell on a clean face, where a film that grows is crowded and rough. Energies are electronic, with no zero-point energy unless they say so. The slab is Al32Ni32, with its lowest 32 atoms held, in a cell of 0.94 nm² by 22.5 Å, with a dipole correction. Its k-mesh is 2×2 shifted for structures and 3×3 for energies, which are extrapolated from a Gaussian smearing of 0.2 eV. Each energy had a search for lower electronic states. rev-vdW-DF2's also tested for a magnet, and the other methods have spin only where it found one. Wavenumbers are with the slab held still, so by the reduced mass the stretch of a bond to one of its atoms is too low, by up to about half where that atom is much the lighter. Reactants and products are each at their lowest found, and apart, from runs that aren't among those timed here. Free molecules and solids were relaxed in rev-vdW-DF2 too, in cells and meshes of their own, and each method has one cutoff for them and the slab. Atoms count as bonded within 1.22 times the sum of their covalent radii plus 0.1 Å, and hollows of different stacking aren't told apart.", "search": "The learned potential PET-MAD began 18 scans and 40 guesses with the bonds half made, and refined the lowest, which it also tried at 24 other places. Another learned potential climbed from 32 copies of the lowest tops. DFT tried 4 of the lowest paths, and a lower one may exist. Moves between sites and conformers are taken to be faster than the step. One calculator jumped between all these structures, which is the likely cause of any warning on its trajectory's energy.", "known_errors": ["Against 15 barriers of small molecules on Ru, Rh, Ir and NiAl, derived from measurements (three are those of functionals that match molecular beams, one of them RPBE), the mean absolute error was 0.41 eV (46% of the mean size) in rev-vdW-DF2, 0.50 (55%) in r²SCAN+rVV10, 0.35 (39%) in optB88-vdW and 0.16 (18%) in RPBE. On average rev-vdW-DF2 put the 7 from the gas 0.56 eV (77%) too low, the 5 splittings on the surface 0.29 eV (31%) too low and the 3 recombinations 0.28 eV (22%) too high. In rev-vdW-DF2, 29 differences between them of over 0.2 eV (0.87 on average) were 58% off, and 86% had the right sign. So rev-vdW-DF2 missed our pass mark (0.2 eV and 25%, with differences under 50% off and 85% right in sign). RPBE met it. Trends between faces are barely tested. No measured case had a halogen, a precursor or a large ligand, or was on Mo or a silicide.", "A random 162 steps were searched again on PET-MAD alone, about three times as hard and from another seed. In rev-vdW-DF2 its top was over 0.1 eV lower (about 14% of a typical barrier) in 24, and that much higher in 11. Only 10 of the lower ones were converged saddles that lead to the products, and those were at most 0.5 eV lower.", "As a test of the program alone, VASP made r²SCAN+rVV10 single points on the same structures for 1099 steps of smaller fragments without spin. Its barriers differed from our DFT code's by a mean 0.004 eV (0.6% of their mean size), and by at most 0.03."], "outcome": "The top is a saddle that was converged on DFT's forces, with a negative curvature along its mode. DFT relaxations from its two sides gave the structures before and after it. Those could stop at 0.05 eV/Å, so either may be a shelf and no true minimum.", "top_above_the_reactants_eV": {"rev-vdW-DF2": 1.14, "r²SCAN+rVV10": 1.2, "optB88-vdW": 1.14, "RPBE": 1.26, "range": "0.12 eV, 10% of their mean size (0.06 eV without RPBE)"}, "top_above_the_free_molecule_eV": {"rev-vdW-DF2": 0.26, "r²SCAN+rVV10": 0.22, "optB88-vdW": 0.25, "RPBE": 0.78, "range": "0.56 eV, 148% of their mean size (0.04 eV without RPBE)", "signs": "agree"}, "reaction_energy_eV": {"rev-vdW-DF2": 0.12, "r²SCAN+rVV10": 0.07, "optB88-vdW": 0.11, "RPBE": 0.32, "range": "0.25 eV, 161% of their mean size (0.05 eV without RPBE)", "signs": "agree"}, "rates": {"about": "By transition-state theory, at kT/h over the highest in free energy of the top and the two sides, with no tunnelling, diffusion or count of equivalent paths. Where two fragments meet, a constant is per site, and is to be multiplied by both coverages. The adsorbate's atoms vibrate harmonically on a rigid slab, with imaginary modes and those under 50 cm⁻¹ raised to that, which understates the entropy of what is loosely bound.", "°C": [200, 300, 400], "forward": {"rev-vdW-DF2_zero_point_change_to_the_top_eV": -0.23, "rev-vdW-DF2_prefactor_over_the_top_at_300_°C_per_s": "1.0e+12", "log10_rate_constant_per_s": {"rev-vdW-DF2": [2.3, 4.0, 5.2], "r²SCAN+rVV10": [1.7, 3.5, 4.8], "optB88-vdW": [2.3, 4.0, 5.3], "RPBE": [0.9, 2.9, 4.3], "range": [1.4, 1.1, 1.0], "range_without_RPBE": [0.6, 0.5, 0.5]}}, "backward": {"rev-vdW-DF2_zero_point_change_to_the_top_eV": -0.07, "rev-vdW-DF2_prefactor_over_the_top_at_300_°C_per_s": "2.0e+13", "log10_rate_constant_per_s": {"rev-vdW-DF2": [3.1, 5.0, 6.3], "r²SCAN+rVV10": [2.0, 4.0, 5.5], "optB88-vdW": [3.0, 4.9, 6.2], "RPBE": [3.9, 5.6, 6.8], "range": [1.9, 1.6, 1.3], "range_without_RPBE": [1.1, 1.0, 0.8]}}, "from_the_gas": {"about": "Of an ideal gas that is trapped at every collision, and then either leaves or takes this step, on 15 sites a nm².", "collisions_per_site_and_s_at_10_Pa": [20000.0, 18000.0, 16000.0], "log10_chance_per_collision": {"rev-vdW-DF2": [-4.4, -4.1, -3.8], "r²SCAN+rVV10": [-3.9, -3.7, -3.5], "optB88-vdW": [-4.3, -4.0, -3.8], "RPBE": [-10.0, -8.7, -7.7], "range": [6.1, 5.0, 4.2], "range_without_RPBE": [0.5, 0.4, 0.3]}}}, "in_rev-vdW-DF2": {"apart": {"NH3*": "N to 1 Al", "H*": "H to 1 Al and 2 Ni", "NH2*": "N to 2 Al"}, "along_the_path": {"before": {"eV_against_the_top_on_the_structures_mesh": -1.13, "parting_N1–H4_Å": 1.03, "bonded": "N to 1 Al"}, "top": {"eV_against_the_top_on_the_structures_mesh": 0.0, "parting_N1–H4_Å": 1.65, "bonded": "N to 1 Al; H to 1 Ni"}, "after": {"eV_against_the_top_on_the_structures_mesh": -0.86, "parting_N1–H4_Å": 2.9, "bonded": "N to 2 Al; H to 1 Al and 1 Ni"}}, "at_the_top": {"bonds_to_the_slab_Å": {"N1–Al(s)": [1.9], "H4–Ni(s)": [1.62]}, "own_bonds_Å": {"N1–H2": 1.02, "N1–H3": 1.02}, "bader_charge_e": -0.62, "bader_charges_e": {"N1": -1.3, "H2": 0.36, "H3": 0.36, "H4": -0.04}, "work_function_eV": {"clean": 4.89, "with_it": 4.45}, "d_band_centre_of_the_bonded_atoms_when_clean_eV": -1.53, "largest_move_of_a_slab_atom_Å": 0.19, "wavenumbers_cm-1": "692i 118 192 438 490 522 624 708 1054 1478 3358 3470", "structure_Å": "N1 0.00 0.00 2.01; H2 0.32 -0.83 2.51; H3 -0.38 0.68 2.67; H4 1.37 0.44 1.20; Al(s) -0.52 -0.08 0.19; Ni(s) 2.11 -0.01 -0.17"}}, "notes": ["No barrier was sought between the gas and its adsorbed state."], "run_times": ["a search for a fragment's poses with the learned potential PET-MAD (68 atoms): 66 s on 16 vCPUs (AMD EPYC).", "a search for a step's saddles with the learned potential PET-MAD (68 atoms): 723 s on 16 vCPUs (AMD EPYC).", "rev-vdW-DF2 search for a saddle and its ends in our DFT code, with the learned potential PET-MAD choosing the steps, 2 runs (68 atoms): 368 to 599 s each on 16 vCPUs (AMD EPYC).", "rev-vdW-DF2 relaxation of a slab in our DFT code (64 atoms): 23 s on 16 vCPUs (AMD EPYC).", "rev-vdW-DF2 single point on a slab in our DFT code, with a search for lower electronic states, 3 runs (64 to 68 atoms): 11 to 232 s each on 16 vCPUs (AMD EPYC).", "r²SCAN+rVV10 single point on a slab in our DFT code, with a search for lower electronic states, 2 runs (64 to 68 atoms): 71 to 104 s each on 16 vCPUs (AMD EPYC).", "optB88-vdW single point on a slab in our DFT code, with a search for lower electronic states, 2 runs (64 to 68 atoms): 18 to 36 s each on 16 vCPUs (AMD EPYC, Intel Xeon).", "RPBE single point on a slab in our DFT code, with a search for lower electronic states, 2 runs (64 to 68 atoms): 17 to 33 s each on 16 vCPUs (AMD EPYC).", "searches for saddles and their ends with a learned potential, and not DFT (68 atoms): 5 s on one shared H100.", "rev-vdW-DF2 force constants of an adsorbate by finite differences in our DFT code (68 atoms): 326 s on 16 vCPUs (AMD EPYC)."]}